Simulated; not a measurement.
{"formula": "Zr2PdPt9", "space_group": "P4/mmm", "property": "orbital make-up of the electronic states", "method": {"name": "r²SCAN, with Löwdin's projections of the states", "program": "our DFT code", "known_error": "In our tests on 61 crystals, our DFT code and VASP agreed within 0.05 eV on a centre and 1 point on a share nine times in ten, but another choice of orbitals often changes a share by 10 to 60% of itself, and typically moves a centre by 0.1 eV, or by 0.3 for an early metal's d and 0.7 for a metal's p."}, "notes": ["Our DFT code projects the states on free atoms' orbitals, made orthogonal by Löwdin's method, and our own script averages over energy, so counts and shares are approximate.", "A shell's centre is the mean energy of the middle 80% of its filled states, over all its element's atoms, and its marks are the means around their 10% and 90% points. Its count includes its share of the bonds, so a formally empty shell has one too.", "Energies are from the Fermi level, and states are counted down to −12 eV, or −17 for Zr 4d. A shell may have gaps between its marks, so its centre is a mean and needn't be a level. Weight in a distant band can pull a mark far out, and the centre too.", "Densities of states are of both spins, and are converged to about 5%, except beside narrow peaks and in dips. Those at the Fermi level are averaged over about 0.1 eV, so beside a steep edge they take in its tail.", "The rest of the states lies in shells that aren't named, such as most elements' outer s, or in no orbital, as between the atoms. Most metals' empty p shells aren't projected on, so their neighbours' counts and shares take in part of that weight.", "These states are calculated without spin–orbit coupling, which would split Pt 5d."], "values": {"filled_shells": {"Zr 4d": {"electrons_per_atom": 2.9, "centre_eV": -3.77, "lower_mark_eV": -6.3, "upper_mark_eV": -1.0}, "Pd 4d": {"electrons_per_atom": 9.3, "centre_eV": -2.42, "lower_mark_eV": -5.1, "upper_mark_eV": -0.5}, "Pt 5d": {"electrons_per_atom": 8.9, "centre_eV": -3.48, "lower_mark_eV": -5.8, "upper_mark_eV": -1.0}}, "states_at_the_fermi_level_per_eV_per_atom": 0.8, "mean_states_per_eV_per_atom_in_ranges_from_the_fermi_level": {"−1.5 to 0 eV": 0.97, "−0.3 to 0 eV": 0.96, "0 to 0.3 eV": 0.6, "0 to 1.5 eV": 0.3}, "shares_at_the_fermi_level_percent": {"Pt 5d": 71, "Pd 4d": 11, "Zr 4d": 7, "the rest": 11}, "states_at_the_fermi_level_per_eV_per_atom_of_its_element": {"Zr 4d": 0.32, "Pd 4d": 1.1, "Pt 5d": 0.75}}, "structure": {"cell": {"a": 3.995, "c": 11.97}, "sites": [["Zr", "2g", 0, 0, 0.3271], ["Pd", "1a", 0, 0, 0], ["Pt", "1c", 0.5, 0.5, 0], ["Pt", "2e", 0, 0.5, 0.5], ["Pt", "2h", 0.5, 0.5, 0.3333], ["Pt", "4i", 0, 0.5, 0.1664]], "relaxed_in": "r²SCAN", "starting_structure": "a calculated one from the Alexandria database"}, "ground_state": {"method": "r²SCAN", "program": "our DFT code", "energy_above_hull_meV_per_atom": 7, "magnetic_order": "none"}, "notes_on_the_results": {"notes": ["Within 1.5 eV of the Fermi level the density of states, per eV and atom and averaged over about 0.1 eV, is highest (1.24) at the lower end of that range. Within 1.5 eV of the Fermi level it is lowest (0.054) at +1.05 eV."]}, "run_times": {"this_property": ["Our DFT code, r²SCAN single point with density of states (12 atoms, 243 k-points, 1,734-point k-mesh for the density of states): 21 s on 16 vCPUs (AMD EPYC)."]}}